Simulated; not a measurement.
{"formula": "Na3Tl3GeI8", "space_group": "R-3m", "property": "orbital make-up of the electronic states", "method": {"name": "r²SCAN+rVV10, with Löwdin's projections of the states", "program": "our DFT code", "known_error": "In our tests on 61 crystals, our DFT code and VASP agreed within 0.05 eV on a centre and 1 point on a share nine times in ten, but another choice of orbitals often changes a share by 10 to 60% of itself, and typically moves a centre by 0.1 eV, or by 0.3 for an early metal's d and 0.7 for a metal's p."}, "notes": ["Our DFT code projects the states on free atoms' orbitals, made orthogonal by Löwdin's method, and our own script averages over energy, so counts and shares are approximate.", "A shell's centre is the mean energy of the middle 80% of its filled states, over all its element's atoms, and its marks are the means around their 10% and 90% points. Its count includes its share of the bonds, so a formally empty shell has one too.", "Energies are from the valence-band top, and states are counted down to −17 eV. A shell may have gaps between its marks, so its centre is a mean and needn't be a level. Weight in a distant band can pull a mark far out, and the centre too.", "The shares of the highest filled and the lowest empty state are means over any states that are degenerate with them. Those within 0.3 eV can differ, since a flatter band nearby can outweigh that state.", "The rest of the states lies in shells that aren't named, such as most elements' outer s, or in no orbital, as between the atoms. Most metals' empty p shells aren't projected on, so their neighbours' counts and shares take in part of that weight.", "These states are calculated without spin–orbit coupling, which would split I 5p and Tl 6p.", "The remaining notes are on the crystal's structure and ground state.", "Without spin–orbit coupling, the gap in r²SCAN+rVV10 of a halide of Tl or Pb is typically about 10% too narrow.", "With spin–orbit coupling a gap in r²SCAN+rVV10 is usually too narrow, so it needn't be nearer the real one than the gap without."], "structure": {"cell": {"a": 9.133, "c": 24.122}, "sites": [["Na", "9d", 0.5, 0, 0.5], ["Tl", "9e", 0.5, 0, 0], ["Ge", "3b", 0, 0, 0.5], ["I", "6c", 0, 0, 0.2406], ["I", "18h", 0.1598, 0.8402, 0.5708]], "relaxed_in": "r²SCAN+rVV10", "starting_structure": "a calculated one from the Alexandria database"}, "values": {"filled_shells": {"Tl 6s": {"electrons_per_atom": 2.0, "centre_eV": -4.12, "lower_mark_eV": -5.0, "upper_mark_eV": -0.6}, "Tl 6p": {"electrons_per_atom": 0.9, "centre_eV": null, "lower_mark_eV": null, "upper_mark_eV": -1.4}, "Ge 4s": {"electrons_per_atom": 2.0, "centre_eV": -6.48, "lower_mark_eV": -8.8, "upper_mark_eV": -0.4}, "Ge 4p": {"electrons_per_atom": 1.8, "centre_eV": null, "lower_mark_eV": null, "upper_mark_eV": -2.0}, "I 5p": {"electrons_per_atom": 5.4, "centre_eV": -1.69, "lower_mark_eV": -3.2, "upper_mark_eV": -0.7}}, "shares_within_0.3_eV_of_the_valence_band_top_percent": {"I 5p": 77, "Tl 6s": 20, "Ge 4s": 2, "Tl 6p": 1, "the rest": 1}, "shares_within_0.3_eV_of_the_conduction_band_bottom_percent": {"Ge 4p": 44, "Tl 6p": 30, "I 5p": 13, "the rest": 13}, "shares_of_the_highest_filled_state_percent": {"I 5p": 77, "Tl 6s": 22, "the rest": 1}, "shares_of_the_lowest_empty_state_percent": {"Ge 4p": 45, "Tl 6p": 30, "I 5p": 10, "the rest": 14}}, "ground_state": {"method": "r²SCAN+rVV10", "program": "our DFT code", "energy_above_hull_meV_per_atom": 37, "magnetic_order": "none"}, "notes_on_the_results": {"notes": ["Part of Tl 6p lies far down, among the s bands, which pull its lower mark down to −12.0 eV, and can pull its centre too, which comes out at −3.69 eV, so neither is given as a value.", "Part of Ge 4p lies far down, among the s bands, which pull its lower mark down to −9.8 eV, and can pull its centre too, which comes out at −3.30 eV, so neither is given as a value."]}, "run_times": {"this_property": ["Our DFT code, r²SCAN+rVV10 single point with density of states (15 atoms, 4×4×4 k-mesh, 8×8×8 k-mesh for the density of states): 40 s on 16 vCPUs (Intel Xeon)."]}}